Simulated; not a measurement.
{"formula": "Hf6RuRh5", "space_group": "Cmmm", "property": "Mössbauer parameters", "of": {"nucleus": "99Ru"}, "method": {"name": "r²SCAN", "program": "dft", "known_error": "In our tests its isomer shifts missed 11 measured ones by 0.06 mm/s on average, of a range of 1.9."}, "notes": ["The parameters are for atoms at rest. Velocities are for the γ ray of 89.4 keV. The coupling is eQVzz, for the excited level's tabulated quadrupole moment Q of +231 mb (Stone, IAEA, INDC(NDS)-0833, 2021).", "The isomer shift is against Ru metal, from the density at the nucleus by a straight line that is fitted to the measured shifts of 11 sites. Four of those are complex ions, which we calculated in salts of our own choice. We haven't compared this nucleus's calculated couplings with measured ones.", "Spin–orbit coupling is left out, which can move the gradients at and beside Hf. In our tests it moved some heavy elements' by next to nothing, and Bi's in Bi₂Se₃ by over half."], "structure": {"cell": {"a": 4.643, "b": 13.933, "c": 6.361}, "sites": [["Hf", "4k", 0, 0, 0.2495], ["Hf", "8n", 0, 0.3339, 0.2495], ["Ru", "2b", 0.5, 0, 0], ["Rh", "2c", 0.5, 0, 0.5], ["Rh", "4i", 0, 0.1646, 0], ["Rh", "4j", 0, 0.1672, 0.5]], "relaxed_in": "r²SCAN", "starting_structure": "a calculated one from the Alexandria database"}, "values": {"sites": {"Ru": {"isomer_shift_mm_per_s": 0.01, "quadrupole_coupling_mm_per_s": -0.11, "Vzz_1e21_V_per_m2": -1.44, "asymmetry": 0.31, "Vzz_axis": "along c"}}}, "ground_state": {"method": "r²SCAN", "program": "dft", "energy_above_hull_meV_per_atom": 66, "magnetic_order": "none"}, "notes_on_the_results": {"notes": ["By Löwdin's projections, Ru's d orbitals hold 7.44 electrons, and dxy + dx²−y² − (dxz + dyz)/2 − dz² is +0.03, with z along the axis of Vzz. These counts move charge from anions to cations, so they compare only between sites with like neighbours, and to about 0.03 electron. A positive imbalance makes Vzz more positive, but uneven p orbitals, which aren't counted, often outweigh it."]}, "run_times": {"this_property": ["r²SCAN single point with electric field gradients (12 atoms, 900 k-points): 43 s on 16 vCPUs (Intel Xeon).", "r²SCAN single point with electric field gradients (12 atoms, 432 k-points): 83 s on 4 vCPUs (Intel Xeon).", "r²SCAN single point (12 atoms, 432 k-points): 2.4 min on 4 vCPUs (Intel Xeon).", "Together these used 26 vCPU-minutes."]}}